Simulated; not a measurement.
{"formula": "Sc5PtCu2", "space_group": "I4/mcm", "property": "electric field gradients and quadrupole couplings", "method": {"name": "r²SCAN", "program": "dft", "known_error": "These runs use's own PAW data, which differ from the ground state's."}, "notes": ["The gradients are for atoms at rest. Vzz is the tensor's principal value of largest size. A coupling is the size of eQVzz/h, for the isotope's tabulated quadrupole moment Q (Stone, IAEA, INDC(NDS)-0833, 2021). A site's number counts its element's sites in the structure's order.", "Spin–orbit coupling is left out, which can move the gradients at and beside Pt. In our tests it moved some heavy elements' by next to nothing, and Bi's in Bi₂Se₃ by over half.", "We haven't compared a gradient at Pt with measurement, so the known error doesn't cover it."], "caution": "Some of these results are doubtful; see the notes after them.", "structure": {"cell": {"a": 6.618, "c": 14.178}, "sites": [["Sc", "4c", 0, 0, 0], ["Sc", "16l", 0.1727, 0.6727, 0.1507], ["Pt", "4a", 0, 0, 0.25], ["Cu", "8h", 0.375, 0.875, 0]], "relaxed_in": "r²SCAN", "starting_structure": "a calculated one from the Alexandria database"}, "values": {"sites": {"Sc1": {"Vzz_1e21_V_per_m2": 1.72, "asymmetry": 0.0, "isotope": "45Sc", "quadrupole_coupling_size_MHz": 9.15, "highest_NQR_line_MHz": 1.96}, "Sc2": {"Vzz_1e21_V_per_m2": 1.84, "asymmetry": 0.42, "isotope": "45Sc", "quadrupole_coupling_size_MHz": 9.79, "highest_NQR_line_MHz": 2.06}, "Pt": {"Vzz_1e21_V_per_m2": -3.08, "asymmetry": 0.0, "Vzz_axis": "along c"}, "Cu": {"Vzz_1e21_V_per_m2": 6.88, "asymmetry": 0.82, "isotope": "63Cu", "quadrupole_coupling_size_MHz": 36.6, "highest_NQR_line_MHz": 20.2}}}, "ground_state": {"method": "r²SCAN", "program": "dft", "energy_above_hull_meV_per_atom": 42, "magnetic_order": "none"}, "notes_on_the_results": {"notes": ["By Löwdin's projections in the DFT code, Pt's d orbitals hold 8.99 electrons, and dxy + dx²−y² − (dxz + dyz)/2 − dz² is 0.00, with z along the axis of Vzz. These counts move charge from anions to cations, so they compare only between sites with like neighbours, and to about 0.03 electron. A positive imbalance makes Vzz more positive, but uneven p orbitals, which aren't counted, often outweigh it.", "The gradient at Pt is what is left of large parts that cancel.", "At Sc1, Sc2 and Cu, a coarser mesh of k-points may change the gradient by up to a quarter, or by 0.04 × 10²¹ V/m² where it is small.", "Where the asymmetry is near 1, Vzz's sign and axis say little."]}, "run_times": {"this_property": ["r²SCAN single point with electric field gradients (16 atoms, 600 k-points): 74 s on 4 vCPUs (Intel Xeon).", "r²SCAN single point with electric field gradients on a coarser k-mesh as a check (16 atoms, 288 k-points): 34 s on 4 vCPUs (Intel Xeon).", "r²SCAN single point (16 atoms, 288 k-points): 2.0 min on 4 vCPUs (Intel Xeon).", "Together these used 15 vCPU-minutes."]}}